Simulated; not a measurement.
{"formula": "TlPuO(AsO4)", "space_group": "C2/c", "property": "band gap", "method": {"name": "HSE06, without phonons or spin–orbit coupling", "program": "dft", "known_error": "We have no test on such magnets, and in our tests on four magnetic dioxides of actinides HSE06 missed the measured gap by 0.3 eV on average."}, "notes": ["The least direct gap is taken within one spin.", "Spin–orbit coupling, which is left out, splits a partly filled f shell, and may change this gap markedly.", "Coordinates of k are in the reciprocal axes of the conventional cell.", "The remaining notes are on the crystal's structure and ground state.", "A partly filled 5f shell has several states in r²SCAN, and a calculation can end in one that is up to 0.1 eV per atom above the lowest, with another gap and another ranking of the magnetic orders.", "r²SCAN puts the filled 5f levels of plutonium too high and the empty ones too low, so the real gap may be much wider than r²SCAN's, as it was by 1.5 to 2 eV in our tests of three dioxides.", "r²SCAN can choose the wrong magnetic order, or give one to a crystal that really has none."], "caution": "The crystal's structure or ground state is in some doubt; see the notes after the results.", "structure": {"cell": {"a": 7.507, "b": 10.018, "c": 7.958, "beta": 116.42}, "sites": [["Tl", "4e", 0, 0.33, 0.25], ["Pu", "4a", 0, 0, 0], ["As", "4e", 0, 0.6887, 0.25], ["O", "4e", 0, 0.0653, 0.25], ["O", "8f", 0.0846, 0.213, 0.6262], ["O", "8f", 0.1843, 0.4112, 0.8981]], "relaxed_in": "r²SCAN", "starting_structure": "a calculated one from the Alexandria database"}, "values": {"band_gap_eV": 2.76, "gap_type": "indirect, but nearly direct", "valence_top_at": "Γ", "conduction_bottom_at": "zone-boundary point k = (0.5, 0.5, 0)", "least_direct_gap_eV": 2.78, "least_direct_gap_at": "Γ", "band_gap_with_spin_orbit_eV": null}, "ground_state": {"method": "r²SCAN", "program": "dft", "energy_above_hull_meV_per_atom": 35, "band_gap_eV": 0.95, "band_gap_with_spin_orbit_eV": 0.79, "magnetic_order": "ferromagnetic", "kind_of_order_is_decided_in_this_method": false}, "notes_on_the_results": {"notes": ["Both edges belong to the majority spin.", "HSE06 with spin–orbit coupling isn't set up here for magnets. The change that the coupling makes in r²SCAN would leave a gap of 2.61 eV, but what it does to this partly filled shell there needn't hold in HSE06.", "The remaining notes are on the crystal's structure and ground state.", "The ground state's moments on plutonium are the spins alone, without the orbital moments that spin–orbit coupling brings. The real moments on plutonium, and their order, may be quite different, or they may vanish.", "The magnetic order is undecided, since the lowest states are too close to rank with confidence."]}, "run_times": {"this_property": ["HSE06 single point with band energies, 2 runs (16 atoms, 30 k-points, bands at 6 k-points, spin-polarised): 7.3 to 9.2 min each on 16 vCPUs (Intel Xeon).", "PBEsol+U single point, 2 runs (16 atoms, 12 k-points, spin-polarised): 18 to 19 s each on 4 vCPUs (Intel Xeon).", "PBEsol+U search for the lowest filling of the orbitals (16 atoms, 12 k-points, spin-polarised, light settings): 56 s on 4 vCPUs (Intel Xeon).", "Together these used 4.5 vCPU-hours."]}}